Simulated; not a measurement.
{"material": "amorphous Si₈Se₇₈Te₁₄", "family": "infrared chalcogenide glasses", "design": {"base": "Se", "second": "Si", "second_percent": 8, "third": "Te", "third_percent": 14, "fourth": null, "fourth_percent": 0}, "nominal_atomic_percent": {"Se": 78.0, "Si": 8.0, "Te": 14.0}, "method": "One cell of this glass, which learned potentials quenched from the melt and DFT then relaxed. One cell's values scatter about the glass's. The melts were cooled under a load, which was chosen to bring six trial glasses near their measured densities. So fast a quench leaves more disorder than a real glass has, and the composition may really crystallise or unmix. VASP then calculated the cells in r²SCAN+rVV10 at one k-point, without spin. A learned potential proposes how the ions follow a strain or a field, and directions in which it slides are pinned. That can leave one cell's modulus a fifth too high. The moduli are Voigt's averages, an upper bound. Neighbours are counted within 0.4 Å of the sum of their covalent radii but not across four-membered rings, and their means are over the atoms. The mean bond length averages each kind of bond's median. The formation energy is from the elements' crystals and molecules, with no correction. The electrons' responses are plain r²SCAN's. The spectrum is of independent electrons on a finer mesh, with the empty bands raised by HSE06's shift. Tauc's line is fitted where α is 100,000 to 400,000 per cm. The index is at 1550 nm, from that spectrum alone. The index leaves out the defects' absorption, below the Tauc gap or under 0.25 eV in r²SCAN. A nearly gapless cell's index can be a fifth from the others'.", "check_against_measurements": {"summary": "Against measurements on chalcogenide films and glasses, this method's mean error, and its root-mean-square error in a change, were: density 3% low and 4% (32 cases, and 1 with no value); Young's modulus 14% low and 20% (32 cases); index 7% high and 11% (18 cases); dielectric constant κ 4% high and 24% (8 cases, and 2 with no value); Tauc gap 22% low and 29% (27 cases). Over amorphous materials of all sorts, they were 1% high and 2% for 50 bond lengths, and 1% high and 13% for 53 coordination numbers. Between like materials the Tauc gap did no better than predicting no change. There were too few cases to judge dielectric constant κ. No formation energy or thermal conductivity was compared.", "properties": {"density": {"bar": "met", "least_change_taken_as_resolved": "10%"}, "Young's modulus": {"bar": "missed, with an error in a change of 20%, against a bar of 13% and 44% for predicting no change", "least_change_taken_as_resolved": "22%"}, "refractive index": {"bar": "missed, with an error in a change of 11%, against a bar of 3.5% and 22% for predicting no change", "least_change_taken_as_resolved": "13%"}, "mean bond length": {"bar": "missed, with an error in a change of 2.7% among films, against a bar of 2% and 22% for predicting no change", "least_change_taken_as_resolved": "4%"}, "mean coordination number": {"bar": "missed, with an error in a change of 13% (15% among films), against a bar of 10% and 69% for predicting no change", "least_change_taken_as_resolved": "17%"}}, "failed": {"Tauc gap, between like materials": "an error in a change of 29%, against a bar of 9% and 24% for predicting no change"}}, "atoms_in_the_cell": {"Se": 78, "Si": 8, "Te": 14}, "density_g_per_cm3": 4.127, "youngs_modulus_gpa": 10.823, "mean_coordination": 2.16, "mean_bond_length_angstrom": 2.394, "formation_energy_ev_per_atom": -0.02, "bulk_modulus_gpa": 9.703, "shear_modulus_gpa": 4.118, "failures": [], "structure_from_the_learned_potential": {"cubic_cell_side_angstrom": 14.708, "positions_angstrom": {"Se": [[8.324, 5.188, 9.045], [9.868, 0.18, 2.131], [14.439, 4.056, 6.428], [6.044, 10.172, 8.715], [12.055, 12.939, 4.344], [13.107, 6.957, 4.069], [8.528, 7.571, 14.025], [0.812, 6.599, 9.232], [7.692, 13.372, 8.147], [11.083, 6.372, 10.699], [2.926, 11.492, 10.699], [13.957, 10.005, 9.97], [3.641, 11.301, 5.51], [12.388, 2.069, 4.071], [1.438, 1.698, 4.295], [12.902, 6.738, 12.125], [13.413, 3.301, 0.493], [2.167, 13.372, 9.557], [8.372, 1.552, 13.521], [9.22, 7.005, 5.997], [13.046, 3.057, 11.095], [8.219, 12.622, 4.685], [11.947, 5.49, 8.681], [12.28, 12.868, 10.334], [9.881, 10.334, 8.867], [6.983, 3.792, 10.453], [7.209, 7.21, 8.895], [3.046, 2.526, 10.595], [9.188, 8.989, 4.771], [11.615, 12.058, 0.548], [1.811, 4.623, 2.234], [12.318, 8.827, 13.094], [1.83, 3.49, 7.342], [1.563, 14.533, 14.707], [1.73, 10.183, 6.208], [11.691, 6.352, 0.7], [4.658, 0.9, 13.642], [0.204, 7.459, 7.156], [6.571, 0.016, 12.896], [9.908, 11.093, 1.914], [8.814, 7.155, 1.603], [10.401, 13.981, 14.652], [6.637, 7.328, 2.465], [0.517, 10.286, 4.074], [1.26, 2.071, 9.197], [4.909, 9.1, 12.393], [9.903, 0.683, 6.285], [1.014, 14.188, 3.642], [11.295, 4.101, 1.214], [4.042, 13.956, 8.23], [3.355, 3.077, 1.316], [5.029, 2.883, 7.15], [3.775, 5.966, 5.841], [1.269, 8.512, 12.451], [7.495, 11.718, 11.489], [0.251, 10.116, 0.724], [2.858, 9.648, 9.202], [14.564, 14.207, 1.598], [13.675, 0.305, 6.874], [3.281, 13.582, 6.042], [5.317, 6.769, 12.139], [3.671, 6.134, 10.594], [14.439, 11.849, 13.372], [7.58, 2.529, 0.754], [6.058, 3.449, 3.563], [5.803, 11.33, 14.655], [8.303, 8.334, 10.767], [2.472, 4.479, 11.78], [8.337, 5.368, 13.216], [13.697, 6.802, 1.795], [6.083, 6.444, 6.106], [14.165, 13.576, 11.453], [9.938, 0.916, 9.972], [3.051, 6.588, 2.05], [2.934, 7.45, 4.245], [9.393, 5.174, 4.536], [10.986, 11.767, 7.2], [10.391, 13.774, 11.384]], "Si": [[11.947, 0.283, 5.389], [14.207, 2.017, 5.438], [1.061, 8.65, 10.191], [9.331, 13.196, 6.603], [9.999, 12.901, 3.284], [6.516, 9.747, 10.923], [14.159, 9.893, 12.239], [7.917, 11.408, 9.239]], "Te": [[10.491, 3.159, 11.023], [6.836, 9.521, 3.793], [6.248, 4.466, 14.393], [12.867, 9.484, 4.494], [6.873, 13.146, 1.364], [13.233, 1.648, 13.215], [2.144, 11.581, 1.485], [12.279, 7.507, 7.166], [1.553, 2.338, 14.229], [6.634, 1.862, 8.857], [4.343, 9.872, 1.48], [7.197, 4.049, 5.78], [5.234, 1.108, 4.455], [4.639, 14.66, 1.857]]}}, "structure_relaxed_by_dft": {"cubic_cell_side_angstrom": 14.87, "positions_angstrom": {"Se": [[8.351, 5.413, 9.076], [10.072, 14.773, 2.007], [14.479, 4.024, 6.422], [5.857, 10.26, 8.708], [12.1, 12.972, 4.51], [13.532, 7.105, 4.167], [8.608, 7.656, 14.042], [0.467, 6.716, 9.483], [7.493, 13.491, 7.98], [11.027, 6.76, 10.664], [2.796, 11.472, 10.762], [13.895, 10.209, 10.154], [3.78, 11.546, 5.633], [12.53, 1.945, 4.057], [1.447, 1.447, 4.546], [12.494, 6.964, 12.482], [13.529, 3.366, 0.451], [1.997, 13.374, 9.704], [8.759, 1.65, 13.888], [9.403, 7.407, 6.251], [13.029, 3.095, 11.244], [8.245, 12.722, 4.58], [11.973, 5.889, 8.662], [11.71, 12.847, 10.886], [9.689, 10.524, 8.917], [6.906, 3.871, 10.258], [7.178, 7.419, 8.896], [2.849, 2.671, 10.728], [9.645, 8.928, 4.493], [12.073, 11.912, 0.789], [2.411, 4.22, 3.258], [12.224, 9.188, 13.286], [1.744, 3.594, 7.297], [1.592, 14.86, 0.097], [1.778, 10.448, 6.0], [12.411, 6.664, 0.689], [5.086, 0.822, 14.123], [0.253, 7.508, 7.296], [6.944, 0.142, 13.071], [10.204, 10.994, 1.986], [9.087, 7.142, 1.399], [10.931, 13.796, 14.854], [6.996, 7.202, 2.475], [0.819, 10.421, 3.656], [1.147, 2.272, 9.225], [4.768, 9.117, 12.428], [9.897, 0.632, 6.226], [0.897, 14.184, 3.656], [11.538, 4.498, 1.058], [3.897, 14.085, 8.507], [3.651, 2.929, 1.755], [4.898, 2.566, 7.164], [3.889, 6.5, 6.336], [1.087, 8.709, 12.599], [7.175, 11.958, 11.431], [0.549, 10.333, 0.712], [2.576, 9.707, 9.202], [14.69, 14.577, 1.637], [13.653, 0.269, 6.968], [3.29, 13.802, 6.257], [5.254, 6.829, 12.025], [3.435, 6.273, 10.626], [14.492, 12.128, 13.487], [7.729, 2.778, 0.724], [6.977, 3.064, 3.949], [6.283, 10.815, 14.679], [8.142, 8.526, 10.859], [2.261, 4.662, 11.859], [8.35, 5.495, 13.091], [14.341, 6.726, 1.975], [6.17, 6.854, 6.066], [13.78, 13.642, 11.599], [9.979, 1.03, 9.824], [3.453, 6.296, 2.614], [2.887, 7.585, 4.45], [9.561, 5.297, 5.193], [10.876, 11.886, 7.272], [9.979, 14.273, 11.574]], "Si": [[11.977, 0.211, 5.427], [14.296, 1.926, 5.51], [0.806, 8.803, 10.331], [9.265, 13.305, 6.549], [10.142, 12.86, 3.294], [6.319, 9.904, 10.944], [14.157, 10.106, 12.432], [7.69, 11.582, 9.205]], "Te": [[10.53, 3.306, 10.835], [7.264, 9.488, 3.661], [6.345, 4.534, 14.295], [13.36, 9.678, 4.253], [7.287, 12.822, 1.075], [13.063, 1.753, 13.431], [2.636, 11.719, 1.025], [12.531, 7.836, 7.16], [1.982, 2.476, 14.73], [6.96, 1.874, 8.76], [4.608, 9.796, 1.448], [7.321, 4.35, 6.106], [5.4, 1.202, 5.085], [5.166, 14.32, 1.672]]}}, "run_times": ["melt and quench on a learned NEP in LAMMPS, and an anneal on PET-MAD-S 1.6, 6 runs (100 atoms): 702 to 787 s each on 4 vCPUs (Intel Xeon).", "r²SCAN+rVV10 relaxation in VASP, 6 runs (100 atoms): 782 to 2,521 s each on 16 vCPUs (AMD EPYC, Intel Xeon).", "r²SCAN response to a field in VASP, 3 runs (100 atoms): 1,576 to 1,859 s each on 16 vCPUs (AMD EPYC, Intel Xeon).", "r²SCAN+rVV10 force constants in VASP, 3 runs (100 atoms): 444 to 662 s each on 16 vCPUs (Intel Xeon).", "r²SCAN+rVV10 elastic constants in VASP, 5 runs (100 atoms): 846 to 1,295 s each on 16 vCPUs (AMD EPYC, Intel Xeon).", "HSE06 levels in VASP, 4 runs (100 atoms): 185 to 1,185 s each on 16 vCPUs (AMD EPYC, Intel Xeon).", "r²SCAN optical spectrum in VASP, 4 runs (100 atoms): 436 to 627 s each on 16 vCPUs (AMD EPYC, Intel Xeon).", "r²SCAN response to a field in VASP, with no result: 81 s on 16 vCPUs (Intel Xeon).", "r²SCAN+rVV10 elastic constants in VASP, with no result: 908 s on 16 vCPUs (AMD EPYC)."]}